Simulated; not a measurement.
{"material": "amorphous Co₆₀B₂₈Ni₁₂", "nominal_atomic_percent": {"B": 28.0, "Co": 60.0, "Ni": 12.0}, "how_its_cells_were_made": "The learned potential PET-OMat-S 1.0 cooled 4 melts of about 100 atoms (starting temperature 2500 to 3000 K) at 68 to 82 K/ps, with its pressure corrected to DFT's, to 45% of their starting temperature, and then to 300 K in a few ps. VASP, in r²SCAN at one k-point, with collinear spin from a ferromagnetic start, then relaxed each glass's atoms and volume at 0 K. So fast a quench leaves more disorder than a real glass has, and the composition may really crystallise or unmix.", "cell": "Number 3 of 4. One cell's values scatter about the glass's.", "atoms_in_the_cell": {"B": 28, "Co": 60, "Ni": 12}, "structure": {"method": "A learned potential's quench, relaxed in r²SCAN by VASP.", "cubic_cell_side_angstrom": 9.759, "positions_angstrom": {"B": [[3.9, 5.0, 6.65], [0.27, 8.84, 4.63], [5.7, 2.9, 7.59], [7.16, 1.99, 7.05], [3.29, 5.6, 8.19], [5.96, 4.77, 0.2], [5.61, 4.19, 4.29], [8.25, 2.34, 0.09], [1.3, 3.11, 2.59], [2.67, 8.62, 7.66], [3.3, 1.52, 9.16], [4.05, 2.88, 1.66], [2.29, 9.54, 3.84], [9.06, 4.74, 9.58], [5.54, 9.41, 8.03], [6.05, 9.22, 4.93], [8.48, 1.48, 3.36], [7.22, 5.62, 7.09], [2.23, 6.64, 5.1], [6.35, 6.04, 1.46], [8.45, 9.29, 8.34], [8.8, 4.93, 3.06], [2.63, 2.45, 6.43], [5.41, 7.63, 5.5], [8.57, 3.26, 6.9], [8.66, 8.09, 0.02], [6.45, 0.27, 1.0], [2.72, 6.29, 3.32]], "Co": [[7.56, 7.28, 5.51], [8.89, 7.24, 3.58], [3.09, 3.46, 8.04], [3.68, 5.12, 4.57], [2.91, 4.28, 2.5], [5.09, 6.83, 9.67], [6.57, 1.22, 8.86], [8.55, 7.41, 7.64], [0.68, 2.99, 6.49], [0.42, 4.58, 1.53], [8.4, 1.75, 5.45], [8.89, 1.43, 7.88], [8.67, 4.96, 5.2], [3.81, 7.73, 4.26], [5.38, 4.89, 7.99], [5.26, 8.49, 1.54], [7.46, 3.61, 8.59], [4.43, 0.04, 3.54], [6.94, 5.58, 3.45], [9.52, 9.3, 6.48], [1.92, 0.92, 7.59], [2.22, 3.2, 4.58], [6.83, 3.7, 6.06], [1.43, 7.77, 3.49], [3.6, 6.93, 6.64], [2.05, 8.7, 5.77], [3.35, 1.08, 5.25], [6.64, 2.25, 1.31], [0.15, 6.59, 9.55], [4.41, 1.43, 7.5], [4.65, 2.51, 3.59], [0.33, 0.26, 2.91], [6.49, 0.72, 3.02], [2.54, 1.54, 2.76], [5.42, 4.23, 2.12], [4.49, 9.14, 6.38], [1.01, 1.11, 5.03], [2.78, 7.24, 9.36], [0.23, 6.9, 5.61], [9.3, 5.08, 7.55], [5.91, 1.45, 5.32], [0.51, 8.33, 1.31], [9.64, 3.14, 3.96], [3.76, 4.95, 0.35], [7.75, 4.29, 1.31], [1.02, 5.29, 3.91], [6.25, 7.81, 3.52], [1.66, 0.61, 0.58], [3.89, 9.32, 9.02], [2.93, 8.78, 1.86], [8.1, 9.43, 4.4], [4.45, 3.29, 5.92], [4.93, 2.93, 9.54], [0.26, 3.01, 9.03], [2.3, 2.89, 0.58], [1.34, 7.0, 7.56], [7.2, 3.11, 3.6], [8.37, 6.53, 1.55], [0.7, 8.92, 8.7], [7.38, 6.03, 9.16]], "Ni": [[6.01, 7.37, 7.45], [6.78, 8.59, 9.4], [8.78, 0.43, 0.34], [7.86, 8.82, 1.97], [7.1, 9.59, 6.79], [4.4, 0.99, 1.19], [4.42, 6.4, 2.28], [9.4, 2.27, 1.72], [1.94, 6.36, 1.54], [5.69, 5.71, 5.66], [1.91, 5.0, 6.38], [1.57, 4.95, 9.07]]}}, "density": {"method": "The volume that VASP's r²SCAN gave after the learned potential's quench.", "known_error": "Against 31 measured amorphous metals it was 3% high on average, and its root-mean-square error in a change was 9%.", "g_per_cm3": 8.12}}